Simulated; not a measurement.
{"formula": "C12H7N2O7Pr", "space_group": "Cc", "property": "electric field gradients and quadrupole couplings", "method": {"name": "r²SCAN+rVV10", "program": "our DFT code", "known_error": "In our tests on 74 crystals, 83 quadrupole couplings of various elements lay typically 10% from the measured ones, and within 25% four times in five, though small ones can be far off."}, "notes": ["The gradients are for atoms at rest. Vzz is the tensor's principal value of largest size. A coupling is the size of eQVzz/h, for the isotope's tabulated quadrupole moment Q (Stone, IAEA, INDC(NDS)-0833, 2021). A site's number counts its element's sites in the structure's order.", "Our tests had no ²H, and no ¹⁴N in a molecule. Where water or a CH₃, NH₃ or NH₄ group turns, a measured coupling is an average, and can be far smaller.", "Any hyperfine field from the 4f moments of Pr is left out.", "The remaining notes are on the crystal's structure and ground state.", "Pr is calculated as trivalent, with its 4f electrons held in the core, so their moment and levels are left out. Its PAW file is pslibrary's, regenerated with an added f projector that was set by agreement with VASP.", "Pr's filled 4f level can really lie above the anions' bands, and narrow the gap greatly.", "The gap in r²SCAN+rVV10 is usually too narrow, unless a real 4f level lies inside it."], "caution": "Some of these results are doubtful; see the notes after them.", "structure": {"cell": {"a": 17.357, "b": 10.608, "c": 6.765, "beta": 111.05}, "sites": [["Pr", "4a", 0.0013, 0.2486, -0.0076], ["C", "4a", 0.006, 0.4438, 0.4026], ["C", "4a", 0.0743, -0.0013, 0.7901], ["C", "4a", 0.0882, 0.4561, 0.5761], ["C", "4a", 0.1348, 0.3504, 0.6671], ["C", "4a", 0.1525, 0.0752, 0.3409], ["C", "4a", 0.1918, 0.4055, 0.2732], ["C", "4a", 0.2113, 0.2711, 0.3284], ["C", "4a", 0.2128, 0.3682, 0.8141], ["C", "4a", 0.2295, 0.0207, 0.4461], ["C", "4a", 0.2437, 0.4901, 0.8682], ["C", "4a", 0.2926, 0.2202, 0.4235], ["C", "4a", 0.2992, 0.0926, 0.4846], ["O", "4a", 0.0064, 0.0549, 0.1912], ["O", "4a", 0.0813, 0.1116, 0.8526], ["O", "4a", 0.3188, 0.4997, 0.5139], ["O", "4a", 0.3586, 0.2881, 0.451], ["O", "4a", 0.4164, 0.2791, 0.0958], ["O", "4a", 0.4627, 0.0415, 0.3437], ["O", "4a", 0.4856, 0.1637, 0.8197], ["N", "4a", 0.1154, 0.4266, 0.1316], ["N", "4a", 0.1449, 0.1962, 0.284], ["H", "4a", 0.1097, 0.2572, 0.6202], ["H", "4a", 0.2332, 0.0771, 0.9944], ["H", "4a", 0.2522, 0.2897, 0.891], ["H", "4a", 0.3425, 0.4114, 0.5005], ["H", "4a", 0.36, 0.0527, 0.5636], ["H", "4a", 0.3927, 0.3634, 0.0621], ["H", "4a", 0.4389, 0.2572, -0.0125]], "relaxed_in": "r²SCAN+rVV10", "starting_structure": "a measured one from the Crystallography Open Database"}, "values": {"sites": {"Pr": {"Vzz_1e21_V_per_m2": null}, "C1": {"Vzz_1e21_V_per_m2": 3.89, "asymmetry": 0.3}, "C2": {"Vzz_1e21_V_per_m2": 3.67, "asymmetry": 0.34}, "C3": {"Vzz_1e21_V_per_m2": -1.83, "asymmetry": 0.89}, "C4": {"Vzz_1e21_V_per_m2": 3.56, "asymmetry": 0.13}, "C5": {"Vzz_1e21_V_per_m2": -1.71, "asymmetry": 0.82}, "C6": {"Vzz_1e21_V_per_m2": -1.39, "asymmetry": 0.92}, "C7": {"Vzz_1e21_V_per_m2": -1.29, "asymmetry": 0.81}, "C8": {"Vzz_1e21_V_per_m2": 2.87, "asymmetry": 0.26}, "C9": {"Vzz_1e21_V_per_m2": 3.49, "asymmetry": 0.12}, "C10": {"Vzz_1e21_V_per_m2": -3.15, "asymmetry": 0.44}, "C11": {"Vzz_1e21_V_per_m2": -3.04, "asymmetry": 0.72}, "C12": {"Vzz_1e21_V_per_m2": 3.24, "asymmetry": 0.26}, "O1": {"Vzz_1e21_V_per_m2": -12.6, "asymmetry": 0.6, "isotope": "17O", "quadrupole_coupling_size_MHz": 7.79, "highest_NQR_line_MHz": 2.2}, "O2": {"Vzz_1e21_V_per_m2": -13.0, "asymmetry": 0.61, "isotope": "17O", "quadrupole_coupling_size_MHz": 8.05, "highest_NQR_line_MHz": 2.27}, "O3": {"Vzz_1e21_V_per_m2": 13.6, "asymmetry": 0.49, "isotope": "17O", "quadrupole_coupling_size_MHz": 8.42, "highest_NQR_line_MHz": 2.42}, "O4": {"Vzz_1e21_V_per_m2": 13.4, "asymmetry": 0.61, "isotope": "17O", "quadrupole_coupling_size_MHz": 8.27, "highest_NQR_line_MHz": 2.33}, "O5": {"Vzz_1e21_V_per_m2": -14.1, "asymmetry": 0.77, "isotope": "17O", "quadrupole_coupling_size_MHz": 8.75, "highest_NQR_line_MHz": 2.4}, "O6": {"Vzz_1e21_V_per_m2": -12.8, "asymmetry": 0.5, "isotope": "17O", "quadrupole_coupling_size_MHz": 7.93, "highest_NQR_line_MHz": 2.28}, "O7": {"Vzz_1e21_V_per_m2": -14.1, "asymmetry": 0.49, "isotope": "17O", "quadrupole_coupling_size_MHz": 8.72, "highest_NQR_line_MHz": 2.51}, "N1": {"Vzz_1e21_V_per_m2": -7.95, "asymmetry": 0.1, "Vzz_axis": "at 58° to its shortest bond (to C)", "isotope": "14N", "quadrupole_coupling_size_MHz": 3.93, "highest_NQR_line_MHz": 3.05}, "N2": {"Vzz_1e21_V_per_m2": -8.35, "asymmetry": 0.15, "Vzz_axis": "at 58° to its shortest bond (to C)", "isotope": "14N", "quadrupole_coupling_size_MHz": 4.13, "highest_NQR_line_MHz": 3.25}, "H1": {"Vzz_1e21_V_per_m2": 2.86, "asymmetry": 0.05, "isotope": "2H", "quadrupole_coupling_size_MHz": 0.198, "highest_NQR_line_MHz": 0.15}, "H2": {"Vzz_1e21_V_per_m2": 2.9, "asymmetry": 0.02, "isotope": "2H", "quadrupole_coupling_size_MHz": 0.2, "highest_NQR_line_MHz": 0.151}, "H3": {"Vzz_1e21_V_per_m2": 2.82, "asymmetry": 0.06, "isotope": "2H", "quadrupole_coupling_size_MHz": 0.195, "highest_NQR_line_MHz": 0.149}, "H4": {"Vzz_1e21_V_per_m2": 1.65, "asymmetry": 0.27, "isotope": "2H", "quadrupole_coupling_size_MHz": 0.114, "highest_NQR_line_MHz": 0.093}, "H5": {"Vzz_1e21_V_per_m2": 2.76, "asymmetry": 0.07, "isotope": "2H", "quadrupole_coupling_size_MHz": 0.191, "highest_NQR_line_MHz": 0.146}, "H6": {"Vzz_1e21_V_per_m2": 3.65, "asymmetry": 0.13, "isotope": "2H", "quadrupole_coupling_size_MHz": 0.252, "highest_NQR_line_MHz": 0.197}, "H7": {"Vzz_1e21_V_per_m2": 3.74, "asymmetry": 0.13, "isotope": "2H", "quadrupole_coupling_size_MHz": 0.258, "highest_NQR_line_MHz": 0.202}}}, "ground_state": {"method": "r²SCAN+rVV10", "program": "our DFT code", "energy_above_hull_meV_per_atom": 186, "magnetic_order_without_4f_moments": "none"}, "notes_on_the_results": {"notes": ["In 10²¹ V/m², Vzz comes out as −11.1 (asymmetry 0.36) at Pr. That isn't given as a value, since the 4f electrons are frozen as a round shell, which leaves out their own gradient.", "By Löwdin's projections, N1's p orbital along the axis of Vzz holds 1.55 electrons, and the two across it 1.18 each on average; N2's p orbital along the axis of Vzz holds 1.55 electrons, and the two across it 1.17 each on average. These counts move charge from anions to cations, so they compare only between sites with like neighbours, and to about 0.03 electron. In our tests such counts followed large changes of a gradient, but not always those of about 10%.", "Where the asymmetry is near 1, Vzz's sign and axis say little."]}, "run_times": {"this_property": ["Our DFT code, r²SCAN+rVV10 single point with electric field gradients (58 atoms, 72 k-points): 45 s on 16 vCPUs (AMD EPYC).", "Our DFT code, r²SCAN+rVV10 single point (58 atoms, 72 k-points): 67 s on 16 vCPUs (AMD EPYC).", "Together these used 30 vCPU-minutes."]}}